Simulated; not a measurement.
{"formula": "Mg2WPt9", "space_group": "P4/mmm", "property": "Bader charges", "method": {"name": "r²SCAN, with Bader's analysis of the density", "program": "our DFT code", "known_error": "In our tests on over 100 crystals, our DFT code's and VASP's mean charges of an element differed by 0.01 e in the median, and by about 0.3 e at most, in perchlorates, where our DFT code's match a calculation with all the electrons."}, "notes": ["Sites are numbered by element in the order of the structure's list, and are given only where an element's atoms differ by 0.05 e or more.", "A Bader charge is not an oxidation state: in a salt it's usually smaller, and in an alloy it also counts how the atoms share the space.", "Our own script averages the atoms' charges, and gives any maximum of the density on a bond between two like atoms of a non-metal or metalloid to those atoms.", "Electrons between the atoms, as in an electride, count as an atom's unless the density has a maximum there.", "The values leave out spin–orbit coupling."], "structure": {"cell": {"a": 3.934, "c": 11.779}, "sites": [["Mg", "2g", 0, 0, 0.3386], ["W", "1a", 0, 0, 0], ["Pt", "1c", 0.5, 0.5, 0], ["Pt", "2e", 0, 0.5, 0.5], ["Pt", "2h", 0.5, 0.5, 0.3325], ["Pt", "4i", 0, 0.5, 0.1619]], "relaxed_in": "r²SCAN", "starting_structure": "a calculated one from the Alexandria database"}, "values": {"mean_charges_e": {"Mg": 1.66, "W": 1.45, "Pt": -0.53}, "charges_of_unlike_sites_e": {"Pt1": -0.41, "Pt2": -0.58, "Pt3": -0.59, "Pt4": -0.5}, "mean_basin_volumes_Å3": {"Mg": 5.0, "W": 12.3, "Pt": 17.8}}, "ground_state": {"method": "r²SCAN", "program": "our DFT code", "energy_above_hull_meV_per_atom": 0, "magnetic_order": "none"}, "run_times": {"this_property": ["Our DFT code, r²SCAN single point with Bader charges (12 atoms, 486 k-points): 34 s on 4 vCPUs (AMD EPYC)."]}}